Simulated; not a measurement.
{"formula": "La3BeAlS7", "space_group": "P6_3", "property": "point defect", "of": {"defect": "Be vacancy"}, "method": {"name": "DD-RSH-CAM supercell at one k-point, with the atoms held where r²SCAN left them after a search in PBEsol, and corrected for its size", "program": "VASP 6.6.1, with our DFT code for the band gap and the permittivities, and pydefect 0.10.1 for the correction"}, "notes": ["Charges from +4 to −2 were calculated, in a supercell of 48 atoms whose images lie 10.2 Å apart. There, at one mean-value k-point, away from Γ, VASP relaxed 42 defect structures with PBEsol, and then, with r²SCAN, the best at each charge that the defect held. A relaxation stops, often at its first step in the second functional, once it is predicted to gain under 4 meV more in the first or 8 meV in the second, and that gain is counted. One that runs out of steps may have up to 50 meV left. The size correction (after Kumagai and Oba) uses a static permittivity of 16.6 to 19.7 by axis.", "At a charge of 0 or above, the vacancy's holes can bond the anions around it in many ways. So further starting structures brought those anions together, or moved one towards the empty site. The most promising new structures, if any, were also relaxed in r²SCAN, and count where it finds them clearly lower. A still lower one isn't ruled out. Much of the conduction-band bottom lies on La, whose 4f levels r²SCAN misplaces, so the defect's levels are less sure than usual.", "Only the nearest neighbours are listed, so longer bonds may be left out.", "The remaining notes are on the crystal's structure and ground state.", "The gap in r²SCAN is typically 20 to 30% too narrow, by our tests."], "caution": "Some of these results are doubtful; see the notes after them.", "values": {"host_band_gap_eV": 3.33, "stable_charges": [4, 2, 0, -2], "further_charges_may_be_stable": true, "transition_levels": [{"charges": "+4/+2", "above_valence_band_eV": 0.82, "below_conduction_band_eV": 2.5}, {"charges": "+2/0", "above_valence_band_eV": 1.17, "below_conduction_band_eV": 2.16}, {"charges": "0/-2", "above_valence_band_eV": 1.5, "below_conduction_band_eV": 1.83}]}, "structure": {"cell": {"a": 10.198, "c": 5.989}, "sites": [["La", "6c", 0.1411, 0.3916, 0], ["Be", "2b", "1/3", "2/3", 0.4126], ["Al", "2a", 0, 0, 0.2956], ["S", "2b", "1/3", "2/3", 0.7633], ["S", "6c", 0.0785, 0.2153, 0.5527], ["S", "6c", 0.1125, 0.5925, 0.2845]], "relaxed_in": "r²SCAN", "starting_structure": "a calculated one from the Materials Project"}, "ground_state": {"method": "r²SCAN", "program": "our DFT code", "energy_above_hull_meV_per_atom": 66, "magnetic_order": "none"}, "notes_on_the_results": {"notes": ["VASP then ran DD-RSH-CAM on eight of the defect's structures and on the perfect cell, with the atoms held. Those are the states that were stable in r²SCAN or might become so, and the hybrid hasn't tested any other charge. The valence-band top is the perfect cell's highest level, moved by r²SCAN's step from its k-point to the true top, and the gap of 3.3 eV is DD-RSH-CAM's by our DFT code. DD-RSH-CAM's share of exact exchange falls from 100% at short range to 16% at long range, which is the inverse of the crystal's electronic permittivity, and is half way between at 0.4 Å.", "As the Fermi level rises through the gap, the defect's charge goes from +4 to +2, then 0, then −2. (+4/+2) lies 0.82 eV above the valence-band top and 2.50 eV below the conduction-band bottom. It takes more than one electron at once (negative U), and there the charge +3 lies 0.49 eV higher. (+2/0) lies 1.17 eV above the valence-band top and 2.16 eV below the conduction-band bottom. It takes more than one electron at once (negative U), and there the charge +1 lies 0.36 eV higher. (0/−2) lies 1.50 eV above the valence-band top and 1.83 eV below the conduction-band bottom. It takes more than one electron at once (negative U), and there the charge −1 lies 0.33 eV higher.", "Counting from the valence-band top, the study from r²SCAN's energies, in HSE06's gap of 3.0 eV, has (+4/+2) at 0.54 eV; (+2/0) at 0.84 eV; (0/−2) at 1.16 eV. That puts (+4/+2) 2.47 eV, (+2/0) 2.17 eV and (0/−2) 1.85 eV below HSE06's conduction-band bottom.", "At a charge of −2, its 4 nearest S (at first 2.10 to 2.13 Å away) move about 0.15 Å outwards. At a charge of 0, its 4 nearest S (at first 2.10 to 2.13 Å away) move by up to 0.3 Å outwards and 0.5 Å inwards, and two S have formed a bond of 2.09 Å. At a charge of +2, one S atom nearby moves 1.0 Å away from the site, and then has 1 S at 2.09 Å, while 3 other S atoms move 0.6 to 0.8 Å towards the site, and 4 atoms have between them formed 2 S–S bonds of 2.09 Å. At a charge of +4, one S atom nearby moves 2.1 Å, into the empty site, and then has 2 S at 2.07 Å, while one other S atom moves 1.2 Å away from the site, and 5 atoms have between them formed 3 S–S bonds of 2.08 Å.", "The study in r²SCAN has these doubts, which the hybrid hasn't tested. With the Fermi level at the conduction-band bottom, Al on Be's site and a distant vacancy of Al together cost 2.5 eV less, so there this vacancy may turn into such a pair.", "The remaining notes are on the crystal's structure and ground state.", "The crystal lies 66 meV per atom above another structure of this formula, one from the Materials Project in space group P6_3 too but with its atoms arranged differently."], "on_the_method": {"known_error": "This sort of defect wasn't checked systematically, but donors' levels deeper than 0.1 eV were 0.4 eV from measured ones on average, and anion vacancies' 0.2 eV."}}, "run_times": {"this_property": ["Our DFT code, r²SCAN DFPT permittivity and Born charges with their ground state (24 atoms, 45 k-points, further k-points of its own for the field's response): 23 s on 16 vCPUs (AMD EPYC).", "Our DFT code, RPA@r²SCAN dielectric matrix at one q-point with its ground state (24 atoms, 2 k-points, 2,250 empty bands, 100 eV screening cutoff): 2.0 min on 16 vCPUs (Intel Xeon).", "Our DFT code, DD-RSH-CAM single point (24 atoms, 36 k-points): 75 s on 32 vCPUs (AMD EPYC).", "Our DFT code, DD-RSH-CAM's screened stand-in single point with band energies (24 atoms, 36 k-points, bands at 2 k-points): 99 s on 32 vCPUs (AMD EPYC).", "Our DFT code, r²SCAN single point (24 atoms, 36 k-points): 31 s on 4 vCPUs (Intel Xeon).", "Our DFT code, HSE06 single point with band energies (24 atoms, 36 k-points, bands at 2 k-points): 1.7 min on 32 vCPUs (AMD EPYC).", "Our DFT code, r²SCAN single point with band energies (24 atoms, 45 k-points, bands at 4 k-points): 39 s on 4 vCPUs (Intel Xeon).", "Our DFT code, r²SCAN DFPT Γ-point phonons, permittivity and Born charges with their ground state (24 atoms, 45 k-points, further k-points of its own for the field's response): 2.8 min on 16 vCPUs (Intel Xeon).", "pydefect, finite-size charge corrections, 55 runs: 1 to 5 s each on 4 vCPUs, summing to 2.1 min.", "Its runs, timed or not, include those on the perfect crystal, and the semilocal search for the defect's structures."]}}